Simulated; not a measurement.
{"formula": "VSe2", "space_group": "P-3m1", "property": "a calculation that gave no result", "of": "relaxed structure and ground state", "method": {"name": "B3LYP", "program": "dft", "in_general": "The crystal is relaxed with density functional theory in a plane-wave PAW code, using B3LYP, a hybrid functional that was fitted to molecules, with a fifth of exact exchange, with spin. DFT starts from a learned potential's guess (PET-MAD or PET-OMat) where that lies near the starting structure, and from the starting structure too where the guess goes far. A few collinear magnetic orders are tried wherever a moment survives, and the relaxation keeps the starting symmetry unless such an order lowers it. All this is at 0 K, for perfectly ordered crystals, without zero-point energy, spin–orbit coupling, a Hubbard U or long-range dispersion forces. Here r²SCAN relaxes each crystal first and searches its magnetic orders. B3LYP then relaxes it again on a coarser k-mesh, and its energy is corrected to the usual mesh by the change that r²SCAN shows between the two. In HSE06, where we tested it, that leaves an error of about 2 meV per atom in an insulator, and up to 20 in a metal. Where both functionals give a crystal no moments and a gap of over 0.15 eV, and r²SCAN shows that the coarser mesh displaces its structure, that is corrected in the same way."}, "notes": ["Its times may leave out other runs that it had begun."], "structure": {"relaxed_in": null, "starting_structure": "a calculated one from the Materials Project", "before_relaxation": {"space_group": "P-3m1", "cell": {"a": 3.426, "c": 6.35}, "sites": [["V", "1a", 0, 0, 0], ["Se", "2d", "1/3", "2/3", 0.2413]]}}, "notes_on_the_results": {"notes": ["It was stopped before it finished."]}, "run_times": {"this_calculation": ["r²SCAN single point, 7 runs: from 3 s (3 atoms, 196 k-points, spin-polarised) to 13 s (6 atoms, 288 k-points, spin-polarised, light settings) on 4 vCPUs, summing to 49 s.", "r²SCAN single point, 4 runs (12 atoms, 144 k-points, spin-polarised, light settings): 5 to 7 s each on 16 vCPUs (AMD EPYC), summing to 25 s.", "r²SCAN relaxation, 3 runs (3 atoms, spin-polarised): from 5 s (243 k-points, 3 steps) to 14 s (576 k-points, 9 steps) on 4 vCPUs (AMD EPYC), summing to 29 s.", "r²SCAN relaxation, 7 runs (spin-polarised): from 15 s (3 atoms, 3,993 k-points, 6 steps) to 1.7 min (12 atoms, 192 k-points, 7 steps) on 16 vCPUs, summing to 5.3 min.", "r²SCAN+U single point, 18 runs (spin-polarised): from 4 s (3 atoms, 196 k-points) to 18 s (3 atoms, 4,400 k-points) on 4 vCPUs (AMD EPYC), summing to 2.2 min.", "r²SCAN+U single point, 4 runs (spin-polarised): from 13 s (12 atoms, 144 k-points, light settings) to 96 s (6 atoms, 2,200 k-points) on 16 vCPUs, summing to 2.6 min.", "r²SCAN+U search for the lowest filling of the orbitals, 2 runs (spin-polarised, light settings): 5 s (6 atoms, 30 k-points) and 8 s (3 atoms, 75 k-points) on 4 vCPUs (AMD EPYC).", "r²SCAN+U single point (3 atoms, 576 k-points, light settings): 3 s on 4 vCPUs (AMD EPYC).", "B3LYP single point, 2 runs (spin-polarised): 31 s (6 atoms, 225 k-points) and 33 s (3 atoms, 450 k-points) on 16 vCPUs (AMD EPYC).", "PBEsol+U single point, 6 runs (spin-polarised): from 2 s (3 atoms, 75 k-points) to 7 s (6 atoms, 36 k-points) on 4 vCPUs (AMD EPYC), summing to 28 s.", "PBEsol+U search for the lowest filling of the orbitals, 2 runs (spin-polarised, light settings): 9 s (3 atoms, 75 k-points) and 43 s (6 atoms, 36 k-points) on 4 vCPUs (AMD EPYC).", "PBEsol+U single point, 6 runs (spin-polarised): from 5 s (3 atoms, 75 k-points) to 8 s (6 atoms, 36 k-points) on 4 vCPUs (AMD EPYC), summing to 37 s.", "B3LYP single point, 2 runs (spin-polarised): 4.9 min (3 atoms, 450 k-points) and 19 min (6 atoms, 225 k-points) on 16 vCPUs (AMD EPYC).", "B3LYP relaxation (6 atoms, 225 k-points, spin-polarised, 20 steps): 1.7 h on 16 vCPUs (AMD EPYC).", "B3LYP relaxation, unfinished (6 atoms, 60 k-points, spin-polarised): 5.0 h on 16 vCPUs (Intel Xeon).", "Together these used 116 vCPU-hours."]}}